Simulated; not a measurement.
{"formula": "InGa7As8", "space_group": "F-43m", "property": "elastic stiffness", "method": {"name": "r²SCAN, from the stresses under strains of about 1% with the atoms relaxed, at 0 K", "program": "dft", "known_error": "In our tests of r²SCAN on semiconductors and insulators without moments, the bulk modulus was typically 6% from the measured one (167 crystals), and the shear modulus 4%, mostly too high (57)."}, "notes": ["The constants are the independent ones, in Voigt's notation.", "The first three moduli are a polycrystal's, as Hill's means of Reuss's and Voigt's bounds, and they give the sound speeds and the Debye temperature. The hydrostatic bulk modulus is a single crystal's, in the limit of zero pressure. The minimum conductivity is Cahill's estimate of what vibrations alone would carry in the same solid fully disordered, at high temperature, and isn't the crystal's.", "An elastically stable crystal can still have unstable vibrations."], "structure": {"cell": {"a": 11.448}, "sites": [["In", "4a", 0, 0, 0], ["Ga", "4b", 0.5, 0.5, 0.5], ["Ga", "24g", 0.0001, 0.25, 0.25], ["As", "16e", 0.1298, 0.1298, 0.1298], ["As", "16e", 0.625, 0.625, 0.625]], "relaxed_in": "r²SCAN", "starting_structure": "an ordered model of a disordered alloy, made by putting other elements into a structure from the Materials Project or the Crystallography Open Database and relaxing it with the learned potential PET-OMat"}, "values": {"bulk_modulus_GPa": 69.8, "shear_modulus_GPa": 44.0, "young_modulus_GPa": 109, "poisson_ratio": 0.24, "elastically_stable": true, "elastic_constants_GPa": {"C11": 111, "C12": 49.2, "C44": 55.8}, "density_g_per_cm3": 5.32, "hydrostatic_bulk_modulus_GPa": 69.8, "bulk_modulus_bounds_GPa": [69.8, 69.8], "shear_modulus_bounds_GPa": [42.2, 45.8], "universal_anisotropy_index": 0.43, "bulk_over_shear_modulus": 1.59, "young_moduli_along_x_y_z_GPa": [80.8, 80.8, 80.8], "linear_compressibilities_along_x_y_z_per_TPa": [4.78, 4.78, 4.78], "longitudinal_sound_speed_km_per_s": 4.91, "transverse_sound_speed_km_per_s": 2.88, "mean_sound_speed_km_per_s": 3.19, "debye_temperature_K": 332, "minimum_lattice_thermal_conductivity_W_per_m_K": 0.72}, "ground_state": {"method": "r²SCAN", "program": "dft", "energy_above_hull_meV_per_atom": 14, "magnetic_order": "none"}, "notes_on_the_results": {"notes": ["The remaining notes are on the crystal's structure and ground state.", "At its size, the gap in r²SCAN is typically 20 to 40% too narrow, by our tests, and can be under half the real one."]}, "run_times": {"this_property": ["r²SCAN relaxation in a fixed cell for the elastic constants, 3 runs (16 atoms, 5×5×5 k-mesh): from 14 s (3 steps) to 42 s (4 steps) on 16 vCPUs (AMD EPYC), summing to 93 s."]}}